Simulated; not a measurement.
{"material": "amorphous Al₅₆Zr₂₆Hf₁₈ oxide", "nominal_atomic_percent": {"Al": 20.59, "Hf": 6.62, "O": 63.24, "Zr": 9.56}, "how_its_cells_were_made": "The learned potential PET-MAD-S 1.6 cooled 6 melts of about 99 atoms (starting temperature 3700 to 4300 K) at 82 to 94 K/ps, with its pressure corrected to DFT's, to 45% of their starting temperature, and then to 300 K in a few ps. VASP, in r²SCAN+rVV10 without spin, then relaxed each glass's atoms and volume at 0 K. Springs kept the hot anions from pairing. So fast a quench leaves more disorder than a real glass has, and the composition may really crystallise or unmix.", "cell": "Number 3 of 6. One cell's values scatter about the glass's.", "atoms_in_the_cell": {"Al": 20, "Hf": 7, "O": 62, "Zr": 9}, "structure": {"method": "A learned potential's quench, last relaxed in r²SCAN+rVV10 by our DFT code.", "cubic_cell_side_angstrom": 10.515, "positions_angstrom": {"Al": [[6.55, 2.08, 10.33], [10.15, 3.25, 6.21], [0.96, 5.87, 5.24], [5.33, 6.66, 3.58], [3.92, 8.09, 9.0], [1.37, 6.08, 10.24], [2.8, 5.87, 7.79], [9.84, 0.95, 4.57], [1.76, 3.3, 8.37], [8.45, 6.63, 3.46], [9.17, 3.58, 3.18], [2.35, 2.09, 0.83], [9.59, 1.1, 1.26], [6.58, 4.5, 2.0], [5.06, 1.59, 5.79], [4.69, 9.64, 5.09], [9.41, 8.16, 0.61], [1.04, 8.98, 7.61], [4.06, 3.88, 9.62], [10.19, 5.98, 7.72]], "Hf": [[0.6, 6.18, 2.39], [5.7, 6.7, 6.38], [4.21, 6.57, 0.8], [8.65, 8.62, 6.28], [7.02, 5.87, 9.52], [6.82, 3.31, 7.17], [9.5, 1.13, 8.32]], "O": [[8.05, 7.78, 10.1], [1.87, 6.54, 6.5], [9.43, 7.45, 2.22], [5.53, 1.82, 7.5], [1.09, 5.33, 8.61], [5.45, 8.07, 4.9], [8.67, 0.98, 2.99], [5.94, 0.34, 4.82], [0.72, 7.31, 4.17], [3.61, 2.44, 5.06], [1.06, 0.82, 4.13], [6.42, 5.22, 7.54], [8.13, 7.16, 5.09], [9.64, 2.95, 1.63], [8.93, 5.46, 8.82], [2.41, 3.43, 10.16], [1.73, 4.98, 3.89], [1.38, 3.24, 6.54], [4.97, 9.4, 8.36], [2.33, 6.11, 1.36], [0.24, 10.17, 8.72], [6.37, 2.7, 1.45], [0.1, 5.18, 0.65], [3.35, 9.61, 3.96], [2.48, 1.58, 8.1], [7.73, 5.03, 0.69], [4.17, 7.05, 7.48], [8.16, 10.17, 7.71], [0.52, 7.69, 10.49], [3.0, 2.78, 2.3], [7.22, 3.4, 9.26], [9.57, 9.71, 4.86], [7.45, 3.66, 3.3], [3.0, 6.48, 9.52], [5.18, 5.02, 10.32], [2.39, 8.99, 8.71], [5.6, 7.41, 9.81], [0.05, 2.86, 8.9], [7.06, 7.86, 7.4], [4.65, 7.76, 2.39], [4.81, 2.35, 9.84], [6.28, 2.78, 5.25], [8.64, 1.62, 10.25], [9.61, 5.25, 3.41], [9.74, 9.85, 0.79], [10.16, 7.79, 7.36], [3.43, 4.23, 8.0], [10.12, 5.1, 6.17], [3.94, 0.22, 6.34], [1.73, 9.27, 2.06], [6.31, 0.36, 9.92], [3.59, 8.54, 0.27], [0.83, 1.18, 0.79], [4.8, 5.08, 2.39], [6.88, 6.23, 2.86], [4.79, 5.56, 4.9], [1.58, 9.64, 6.1], [10.4, 1.22, 6.43], [3.15, 0.52, 0.28], [5.49, 0.31, 2.27], [8.66, 2.78, 7.09], [9.75, 2.75, 4.57]], "Zr": [[2.06, 1.27, 6.03], [9.27, 3.8, 10.28], [3.49, 4.0, 3.71], [6.73, 1.62, 3.26], [4.22, 0.72, 8.75], [3.94, 9.7, 1.94], [6.86, 9.16, 9.09], [1.36, 9.73, 0.06], [1.28, 9.3, 4.07]]}}, "density": {"method": "The volume that VASP's r²SCAN+rVV10 gave after the learned potential's quench.", "known_error": "It was 4% from the measured density (root mean square) in 45 oxide glasses and dense films.", "g_per_cm3": 5.14}, "thermal_conductivity": {"method": "Calculated by the harmonic theory of Allen and Feldman, in r²SCAN+rVV10 without spin, by our plane-wave PAW DFT code. That relaxed the cell's atoms again at its volume, to 0.003 eV/Å, and found its force constants by perturbation theory, at 500 eV and Γ. They were interpolated to 4×4×4 wavevectors, with the long-ranged forces of the Born charges. A mode's diffusivity sums its couplings to the others by the heat flux, and we gave that sum's delta function a Gaussian's standard deviation of 1.4 meV, which is four spacings of the lower half of the modes. The modes have Bose–Einstein statistics, and the structure is frozen at every temperature. Anharmonicity, the long free paths of sound waves, any electrons' heat and a film's interfaces are left out.", "known_error": "It usually reads low, and it failed its check on films. For about 55 bulk oxide glasses at room temperature, it gave a median 0.8 of the measured value, and 0.65 to 1.1 for eight in ten. About a quarter of those were measured as diffusivities, which we multiplied by our own heat capacities. For 19 oxide and nitride films the median was 0.8 too, but that range was 0.5 to 1.6, and it predicted the changes between one laboratory's films no better than assuming none. In–Zn and In–Ga–Zn oxides read 0.45 to 0.75, and no oxide of Hf or Zr could be checked. Other temperatures are nearly unchecked, and the cold values can be much lower still, as Si₃N₄'s was at 100 K.", "at_300_k_w_per_m_k": 0.99, "along_x_y_and_z_at_300_k_w_per_m_k": [0.951, 1.05, 0.97], "by_temperature_w_per_m_k": {"100 K": 0.429, "150 K": 0.634, "200 K": 0.79, "250 K": 0.905, "300 K": 0.99, "400 K": 1.1, "500 K": 1.16, "600 K": 1.2}}, "dielectric_response": {"method": "Perturbation theory in r²SCAN+rVV10 by our DFT code, on a shifted 2×2×2 mesh, with the ions' part from the harmonic modes at Γ. One soft mode can dominate that part in a cell.", "known_error": "These weren't themselves checked against measurements. In 356 oxide cells both constants were a median 2% above those of a method in VASP, whose static constant erred by about 25% against measured oxides. That one was 1.6 to 1.8 times too high for five of nine films with much La or Zr, and only 0.4 to 0.6 of the four highest measured constants, those of Nb₂O₅, SrTa₂O₆, LaLuO₃ and a bismuth borate.", "electronic_dielectric_constant": 3.61, "static_dielectric_constant": 13.9, "mean_born_charges_e": {"Al": 2.91, "Hf": 4.79, "O": -2.18, "Zr": 4.82}}, "run_times": ["r²SCAN+rVV10 relaxation, perturbation theory with a field and Allen–Feldman sums in our DFT code (98 atoms): 461 s on 16 vCPUs (AMD EPYC)."]}